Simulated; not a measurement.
{"film": "amorphous In–Ga–Zn oxide (In:Ga:Zn = 3:2:1)", "defect": "an oxygen vacancy", "method": "Plane-wave PAW DFT in VASP 6.6.1, with the potentials In_d, Ga_d_GW, Zn, O and H, at 450 eV, in a periodic amorphous cell of about 72 metal atoms, made self-consistent at the one k-point (¼, ¼, ¼). Each run begins with a rough one in PBEsol, which in a charged cell gives a BRMIX warning, as it starts from neutral atoms. Every run is a single point at a structure that r²SCAN relaxed in our DFT code, in a cell that a learned potential had quenched. A defect's structure is a minimum from a search about one site. It needn't be the lowest there, nor its charge the stable one. The cell has one defect for about 100 O, and a uniform background cancels any charge. Its O are matched to the perfect film's by the least movement, which also names any vacant site, and a distance from the defect is from the nearest of that site and its H. The O K edge is the absorption of X-rays by one O's 1s electron, in the dipole approximation, as the mean of three polarisations. The cell is made self-consistent, without spin, with a whole 1s electron or half of one taken from that O and from the cell, in the meta-GGA r²SCAN or LAK. With that density held, the empty levels are found at four special k-points. A line's energy is its level, plus the cost in total energy of the whole hole in the same functional, plus one constant for each method, which puts crystalline ZnO's highest peak at 537.6 eV, the median of seven published spectra, which span 1.1 eV. Lines are Gaussians, 1 eV wide at half height, and there are no vibrations or excitations of a second electron. Everything is for 528 to 548 eV. The edge is where the cross-section first reaches 0.25 Mb, the mean energy is weighted by it, and a peak is a maximum that stands out by 3% of the highest. An initial-state shift is the depth of r²SCAN's 1s level with no hole, less the mean in the perfect cell. For that, the levels of the half of the atoms that lie furthest from the defect are aligned with the perfect cell's. The O is the hydroxyl's, or at a vacancy the one within 4 Å whose level the vacancy changes most, up or down. It's compared with the O at the same site of the perfect film. A film's spectrum would be the mean over all its O. The initial-state shifts aren't corrected for the charged defect's periodic images or background. In, Ga and Zn count as bonded to O within 2.65, 2.35 and 2.5 Å, and to H within 2.45, 2.2 and 2.25, and H to O within 1.3.", "film's_making": "The film is modelled by 8 cubic, periodic and stoichiometric cells of 174 atoms, with no surface and no hydrogen of their own. A learned potential cooled each from a melt, at 10 K/ps from 1,900 to 700 K, at no pressure. r²SCAN relaxed the cells to zero pressure, though a cube keeps a shear stress of about 1 GPa, and aged them: it put a vacancy (neutral, and +2) or a proton at each O, or a hydride beside each metal atom, relaxed, undid that and relaxed again, and kept any form that was over 0.04 eV lower with no O–O or metal–metal bond. A wider search can still find lower ones. A sputtered or ALD film isn't made so, and its structure may differ.", "known_errors": "At three sites in r²SCAN with a whole hole, a 3×3×3 mesh in place of the four k-points changed the cross-section by 1% on average, and moved the edge and peaks by at most 0.1 eV, though a faint peak can come or go. No larger cell was tried, and no second code has repeated a spectrum.", "lab_check": "Six measured peaks of crystalline β-Ga₂O₃, In₂O₃ and Mg(OH)₂ were compared with our nearest ones. On the scale that we had fixed beforehand, from the highest peaks of ZnO and MgO, r²SCAN's with a whole hole were 1.0 eV off on average, or 30% of the peaks' spacing, which misses our bar of 15%. That matched different peaks of MgO, so after seeing the spectra we set the scale here on ZnO alone. On it the miss is 0.5 eV (15%) with a whole hole in either functional, which is no fresh test. Half a hole does as well on the oxides, but gives no separate first peak in the hydroxide. The heights weren't checked, and we found no measured spectrum of a film like these or of a defect.", "series": "O K edges: oxygen vacancies in amorphous In–Ga–Zn oxide (In:Ga:Zn = 3:2:1)", "cell": {"name": "cell 7, site 78", "atoms_with_no_defect": "In36 Ga24 Zn12 O102", "side_Å": 13.07, "film's_density_g/cm³": 6.15}, "charge": "+2", "metals_about_the_vacant_site_in_the_perfect_film": "InGaZn", "atoms_within_4_Å_of_the_defect_or_described_below,_by_their_numbers_in_this_cell,_xyz_in_Å": "the vacant site: 0.00 0.00 0.00; Ga 58: 0.09 -1.36 1.75; O 130: -1.56 -1.83 0.58; O 86: 0.62 -1.89 -1.57; In 18: -1.43 -1.48 -1.47; Zn 67: 1.72 -0.29 -1.88; O 104: 1.73 -0.44 2.09; O 94: -2.14 0.61 -1.63; O 107: -2.46 0.91 1.38; O 158: 0.67 1.12 -2.79; In 1: -0.73 2.35 -1.88; O 111: 0.93 -2.89 1.36; O 139: 2.95 0.98 -1.25; O 82: -1.11 -1.07 3.08; Ga 59: 1.36 -3.19 -0.38; O 165: 0.29 2.27 2.64; O 100: 0.56 3.43 -0.45; Ga 50: -1.59 2.03 2.46; Zn 62: 2.10 1.45 2.53; Zn 71: 2.34 2.71 -0.50; In 28: -2.99 -1.02 1.94; Zn 60: -3.60 1.00 -0.18", "O": "atom 130", "is": "the most changed O within 4 Å", "neighbours_(and_how_many_O_each_metal_has)": "Ga at 2.08 Å (4 O), In at 2.09 Å (5 O), In at 2.14 Å (5 O), In at 2.50 Å (6 O)", "from_the_defect_Å": 2.47, "in_the_perfect_film": "In at 2.02 Å (5 O), In at 2.06 Å (5 O), In at 2.10 Å (6 O)", "moved_from_there_Å": 0.6, "initial-state_shift_in_r²SCAN_eV": 0.93, "of_which_the_change_from_the_perfect_film_eV": 1.11, "absorption_in_the_perfect_film": {"cross-section_in_Mb_at_every_0.5_eV_from_528_eV": {"r²SCAN, whole hole": "0.00 0.00 0.00 0.00 0.01 0.03 0.11 0.26 0.49 0.73 0.88 0.83 0.65 0.53 0.56 0.76 0.95 0.84 0.73 0.71 0.71 0.69 0.64 0.57 0.49 0.43 0.38 0.36 0.37 0.35 0.33 0.35 0.40 0.39 0.35 0.32 0.31 0.31 0.34 0.40 0.44", "r²SCAN, half a hole": "0.00 0.00 0.00 0.00 0.02 0.07 0.15 0.28 0.46 0.67 0.87 0.85 0.67 0.57 0.64 0.92 1.06 0.99 0.88 0.83 0.85 0.87 0.83 0.72 0.62 0.54 0.49 0.49 0.47 0.42 0.42 0.46 0.47 0.43 0.38 0.35 0.35 0.37 0.41 0.45 0.45", "LAK, whole hole": "0.00 0.00 0.00 0.00 0.01 0.04 0.13 0.28 0.49 0.71 0.83 0.79 0.64 0.55 0.59 0.77 0.91 0.81 0.71 0.70 0.69 0.66 0.61 0.54 0.47 0.40 0.35 0.35 0.37 0.35 0.31 0.34 0.38 0.39 0.35 0.32 0.30 0.31 0.34 0.40 0.43"}, "peaks_in_eV_(and_Mb)": {"r²SCAN, whole hole": "533.1 (0.89), 536.0 (0.95), 544.2 (0.40)", "r²SCAN, half a hole": "533.2 (0.89), 536.0 (1.06), 538.4 (0.87), 543.8 (0.47)", "LAK, whole hole": "533.1 (0.84), 536.0 (0.91), 544.3 (0.39)"}, "edge_eV": {"r²SCAN, whole hole": 531.46, "r²SCAN, half a hole": 531.39, "LAK, whole hole": 531.41}, "mean_energy_eV": {"r²SCAN, whole hole": 538.39, "r²SCAN, half a hole": 538.57, "LAK, whole hole": 538.36}}, "absorption_with_the_defect": {"cross-section_in_Mb_at_every_0.5_eV_from_528_eV": {"r²SCAN, whole hole": "0.00 0.00 0.00 0.00 0.00 0.01 0.06 0.23 0.73 1.26 1.24 0.97 0.69 0.48 0.43 0.45 0.51 0.57 0.56 0.53 0.64 0.80 0.83 0.70 0.60 0.55 0.50 0.46 0.44 0.40 0.36 0.35 0.35 0.37 0.39 0.39 0.36 0.36 0.36 0.36 0.35", "r²SCAN, half a hole": "0.00 0.00 0.00 0.00 0.01 0.03 0.11 0.30 0.69 1.18 1.40 1.21 0.85 0.62 0.58 0.61 0.65 0.63 0.58 0.59 0.70 0.88 0.96 0.85 0.75 0.69 0.66 0.62 0.56 0.50 0.46 0.44 0.44 0.46 0.46 0.42 0.40 0.41 0.42 0.40 0.39", "LAK, whole hole": "0.00 0.00 0.00 0.00 0.00 0.03 0.09 0.33 0.87 1.21 1.07 0.86 0.65 0.48 0.45 0.47 0.49 0.52 0.53 0.53 0.63 0.77 0.78 0.66 0.56 0.51 0.47 0.45 0.43 0.39 0.36 0.34 0.34 0.36 0.39 0.39 0.37 0.37 0.36 0.36 0.34"}, "peaks_in_eV_(and_Mb)": {"r²SCAN, whole hole": "532.7 (1.32), 536.6 (0.58), 538.8 (0.84), 545.2 (0.39)", "r²SCAN, half a hole": "533.0 (1.40), 536.1 (0.65), 538.9 (0.96)", "LAK, whole hole": "532.5 (1.21), 538.8 (0.80), 545.2 (0.40)"}, "edge_eV": {"r²SCAN, whole hole": 531.52, "r²SCAN, half a hole": 531.4, "LAK, whole hole": 531.39}, "mean_energy_eV": {"r²SCAN, whole hole": 538.35, "r²SCAN, half a hole": 538.44, "LAK, whole hole": 538.33}}, "change_from_the_perfect_film_eV": {"edge": {"r²SCAN, whole hole": 0.06, "r²SCAN, half a hole": 0.01, "LAK, whole hole": -0.02}, "mean energy": {"r²SCAN, whole hole": -0.04, "r²SCAN, half a hole": -0.13, "LAK, whole hole": -0.04}}, "run_times": ["r²SCAN ground state, with core levels and field gradients, in VASP, 2 runs (173 to 174 atoms): 614 to 1,096 s each on 16 vCPUs (Intel Xeon).", "r²SCAN single point with a core hole, and its absorption at that density, in VASP, 2 runs (173 to 174 atoms): 2,538 to 3,744 s each on 16 vCPUs (AMD EPYC, Intel Xeon).", "r²SCAN single point with half a core hole, and its absorption at that density, in VASP, 2 runs (173 to 174 atoms): 2,113 to 2,894 s each on 16 vCPUs (Intel Xeon).", "LAK single point with a core hole, and its absorption at that density, in VASP, 2 runs (173 to 174 atoms): 3,169 to 3,392 s each on 16 vCPUs (AMD EPYC, Intel Xeon).", "LAK ground state, with core levels and field gradients, in VASP, 2 runs (173 to 174 atoms): 658 to 807 s each on 16 vCPUs (Intel Xeon)."]}